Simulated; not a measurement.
{"formula": "Cr5P3", "space_group": "I4/mcm", "property": "Bader charges", "method": {"name": "r²SCAN, with Bader's analysis of the density", "program": "our DFT code", "known_error": "In our tests on over 100 crystals, our DFT code's and VASP's mean charges of an element differed by 0.01 e in the median, and by about 0.3 e at most, in perchlorates, where our DFT code's match a calculation with all the electrons."}, "notes": ["Sites are numbered by element in the order of the structure's list, and are given only where an element's atoms differ by 0.05 e or more.", "A Bader charge is not an oxidation state: in a salt it's usually smaller, and in an alloy it also counts how the atoms share the space.", "Our own script averages the atoms' charges, and gives any maximum of the density on a bond between two like atoms of a non-metal or metalloid to those atoms.", "Electrons between the atoms, as in an electride, count as an atom's unless the density has a maximum there.", "The remaining notes are on the crystal's structure and ground state.", "r²SCAN puts the magnetic metals Cr, Fe and Co too low in energy beside many of their compounds, so one that has been made can seem unstable, most of all where that element is among its competing phases.", "r²SCAN can give a metal moments that are too large, or that the real one lacks, and can choose the wrong order."], "caution": "The crystal's structure or ground state is in some doubt; see the notes after the results.", "values": {"mean_charges_e": {"Cr": 0.76, "P": -1.27}, "charges_of_unlike_sites_e": {"Cr1": 0.59, "Cr2": 0.81, "P1": -1.14, "P2": -1.34}, "mean_basin_volumes_Å3": {"Cr": 9.9, "P": 15.6}}, "structure": {"cell": {"a": 8.897, "c": 4.87}, "sites": [["Cr", "4b", 0, 0.5, 0.25], ["Cr", "16k", 0.0771, 0.2186, 0], ["P", "4a", 0, 0, 0.25], ["P", "8h", 0.1605, 0.6605, 0]], "relaxed_in": "r²SCAN", "starting_structure": "a calculated one from the Alexandria database"}, "ground_state": {"method": "r²SCAN", "program": "our DFT code", "energy_above_hull_meV_per_atom": 103, "magnetic_order": "antiferromagnetic"}, "notes_on_the_results": {"notes": ["The remaining notes are on the crystal's structure and ground state.", "In its magnetic order, a distortion shifts atoms by up to 0.04 Å, which is averaged out in the structure that is given."]}, "run_times": {"this_property": ["Our DFT code, r²SCAN single point with Bader charges (16 atoms, 500 k-points, spin-polarised): 68 s on 16 vCPUs (AMD EPYC)."]}}